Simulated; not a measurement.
{"formula": "Sb2Te3", "space_group": "R-3m", "property": "a dopant's or impurity's charge states, levels and formation energy", "of": {"defect": "I on Te's site", "site": ["Te", "6c", 0, 0, 0.2145]}, "series": ["Guests on Te's site in Sb2Te3 (R-3m)", "I on Te's site in different crystals"], "results": {"r²SCAN+rVV10": {"method": {"name": "r²SCAN+rVV10 supercell at one k-point, searched from several starting structures in PBEsol, corrected for its size, and set against HSE06's band edges, with the energies of the states that are stable or nearly so from a larger supercell of 95 atoms at four k-points", "program": "VASP 6.6.1 for the supercells and the alignment of the band edges, and our DFT code for the host's permittivities, gap in HSE06 and competing phases, with our own scripts for the search, the relaxations and the size correction", "known_error": "As it's run here, 16 levels of single donors were 0.12 eV from measured ones on average, or 39% of their mean depth. It gave no value for 4 more, which may be the harder ones. For impurities of all sorts it missed our pass mark in Ge, since it lacked over a fifth of the levels and it often mistook the change from one guest to another: 29 levels were 24% of the gap off on average, and mostly too high. The tests of the method as it's run here weren't blind: the calculation, and our rules for which values count, were refined after results on those cases had been seen, though nothing was fitted to them. With earlier builds and no larger supercell, a blind test missed our pass mark on 20 donors, whose depths were 0.15 eV from measured ones on average (75% of the mean depth). Formation energies were checked only for 8 interstitial 3d metals in Si, and were 0.43 eV (16%) from measured ones on average, and mostly too low.", "formation_energies": "They are VASP's, all lowered by 0.02 eV, which is our DFT code's difference from it on single points at a charge of +1, each with its own elements. That is because VASP's PAW files here are lighter."}, "values": {"host_band_gap_in_HSE06_eV": 0.43, "stable_charges": [1, 0], "further_charges_may_be_stable": true, "transition_levels": [{"charges": "+1/0", "rests_on": "a hydrogen-like model with r²SCAN's band mass", "above_valence_band_eV": 0.43, "below_conduction_band_eV": 0.0, "kind": "shallow donor"}], "formation_energy_with_fermi_level_at_valence_band_top_eV": {"+1": 0.7, "0": 1.13}, "formation_energy_with_fermi_level_in_mid_gap_eV": 0.92, "growth_for_these_energies": {"favours_the_defect": "most", "chemical_potentials_from_elements_at_0_K_eV": {"I": -1.06, "Te": -0.22}, "in_equilibrium_with": ["I₂ gas at 1000 K and 1 bar", "elemental Sb"]}}, "bader_charges": {"method": "Bader's partition of r²SCAN+rVV10's density in our DFT code, on VASP's structures and spins, in units of e. They are usually much smaller than formal charges.", "by_the_cell's_charge": {"+1": {"guest": -0.39, "atom_that_it_replaces": -0.34, "nearest_neighbours": [{"element": "Sb", "count": 3, "mean_charge": 0.65, "in_the_perfect_crystal": 0.59}, {"element": "Te", "count": 3, "mean_charge": -0.32, "in_the_perfect_crystal": -0.34}]}}}, "second_code": {"method": "Our DFT code repeated the stable states in r²SCAN+rVV10 as single points on VASP's structures and spins, with its own PAW files and its own energies of the elements. It then searched each for a lower electronic state, with the spin free and the atoms held. The structures, the band edges, any change in a larger supercell and any hydrogen-like estimate are taken from the first calculation, so those aren't checked.", "formation_energy_from_the_elements_in_mid_gap": {"VASP_eV": 0.1, "dft_eV": 0.08}, "search_by_charge": {"+1": "It found no state more than 0.05 eV lower."}}}, "HSE06": {"method": {"name": "HSE06 supercell at one k-point, with the atoms relaxed from where r²SCAN+rVV10 left them after a search in PBEsol, and corrected for its size, with r²SCAN+rVV10's changes of energy in a larger supercell of 95 atoms at four k-points", "program": "Our DFT code, after the semilocal runs in VASP 6.6.1, with our own scripts for the search, the relaxations and the size correction", "known_error": "As it's run here, 19 levels of single donors were 0.10 eV from measured ones on average, or 32% of their mean depth. It gave no value for 1 more, which may be the harder ones. For impurities of all sorts it missed our pass mark in Ge, since it lacked over a fifth of the levels and it often mistook the change from one guest to another: 30 levels were 24% of the gap off on average, and mostly too high. The tests of the method as it's run here weren't blind: the calculation, and our rules for which values count, were refined after results on those cases had been seen, though nothing was fitted to them. With an earlier build of VASP, no larger supercell and the atoms held, a blind test missed our pass mark on 20 donors, whose depths were 0.13 eV from measured ones on average (59% of the mean depth)."}, "values": {"host_band_gap_eV": 0.47, "stable_charges": [1, 0], "further_charges_may_be_stable": true, "transition_levels": [{"charges": "+1/0", "rests_on": "a hydrogen-like model with r²SCAN's band mass", "above_valence_band_eV": 0.47, "below_conduction_band_eV": 0.0, "kind": "shallow donor"}]}}, "DD-RSH-CAM": {"method": {"name": "DD-RSH-CAM supercell at one k-point, with the atoms relaxed from where r²SCAN+rVV10 left them after a search in PBEsol, and corrected for its size, with r²SCAN+rVV10's changes of energy in a larger supercell of 95 atoms at four k-points", "program": "Our DFT code, after the semilocal runs in VASP 6.6.1, with our own scripts for the search, the relaxations and the size correction", "known_error": "As it's run here, 20 levels of single donors were 0.15 eV from measured ones on average, or 50% of their mean depth, and mostly too deep. For impurities of all sorts it missed our pass mark in Ge, since it lacked over a fifth of the levels and it often mistook the change from one guest to another: 30 levels were 23% of the gap off on average, and mostly too high. The tests of the method as it's run here weren't blind: the calculation, and our rules for which values count, were refined after results on those cases had been seen, though nothing was fitted to them. With an earlier build of VASP, no larger supercell and the atoms held, a blind test missed our pass mark on 17 donors, whose depths were 0.19 eV from measured ones on average (79% of the mean depth)."}, "values": {"host_band_gap_eV": 0.28, "stable_charges": [1, 0], "further_charges_may_be_stable": true, "transition_levels": [{"charges": "+1/0", "rests_on": "a hydrogen-like model with r²SCAN's band mass", "above_valence_band_eV": 0.28, "below_conduction_band_eV": 0.0, "kind": "shallow donor"}]}}}, "agreement": "The functionals r²SCAN+rVV10, HSE06 and DD-RSH-CAM agree that this defect can turn positive (a donor level), and that it is stable at a charge of +1 and 0. A level counts here however deep it is, and needn't dope the crystal. Further charges may be stable in each. The one level that can be compared is (+1/0): r²SCAN+rVV10, HSE06 and DD-RSH-CAM make it shallow by the same hydrogen-like model, and differ by under 1% of the gap. These results aren't independent: the hybrids start from r²SCAN+rVV10's structures and spins, or from each other's, and try no other charge, and r²SCAN+rVV10 takes HSE06's band edges.", "formation_energy_from_the_elements_in_mid_gap": {"about": "The guest comes from its element at 0 K, and any atom that it replaces returns to its own, so no compound limits their chemical potentials. The Fermi level is in the middle of HSE06's gap, and each method has its own lowest charge there. The elements have r²SCAN's structures and magnetic orders in each method, but for weak moments and moves worth under 0.05 eV, and any change that r²SCAN found in a larger supercell is added in each. Unless it's noted otherwise, the r²SCAN and rev-vdW-DF2 values are VASP's, shifted by our DFT code's difference from it on single points in r²SCAN. The HSE06 value comes from the same code and supercells as its levels, with no dispersion forces. The rev-vdW-DF2 value comes from single points in VASP on r²SCAN's structures and spins, at each charge within 0.5 eV of the lowest in r²SCAN. HSE06's and rev-vdW-DF2's formation energies haven't been checked against measurements.", "r²SCAN+rVV10": {"program": "VASP, shifted towards our DFT code", "charge": 1, "energy_eV": 0.08}, "HSE06": {"program": "our DFT code", "charge": 1, "energy_eV": 0.06, "by_charge_with_fermi_level_at_valence_band_top_eV": {"+1": -0.17}}, "rev-vdW-DF2": {"program": "VASP, shifted towards our DFT code", "charge": 1, "energy_eV": 0.1}, "agreement": {"on_the_sign": "too near zero to tell", "spread_eV": 0.04}}, "explaining_quantities": {"about": "These are for the first supercell, and the charges that came out stable, except those whose energy is only an estimate. Each functional relaxes from the last one's structure, and stops once it's predicted to gain under 8 meV more (16 in r²SCAN, after its first step), so distances may be a few hundredths of an Å off its own minimum, or still the last one's. One k-point can split bonds that should be equal, by as much as 6% for a soft centre in a narrow gap, and so a splitting of that size doesn't show a real distortion. A guest's move off its site may be false too. Orbitals are Kohn–Sham ones at the supercell's one k-point, which misses the band edges, and count from that functional's own valence-band top with no correction for the cell's charge, so they aren't transition levels. The nearest atoms needn't all be bonded.", "host_band_edges_on_r²SCAN+rVV10's_structure_with_the_mean_potentials_aligned": {"r²SCAN+rVV10": {"valence_band_top_eV": 0.0, "conduction_band_bottom_eV": 0.26}, "HSE06": {"valence_band_top_eV": -0.16, "conduction_band_bottom_eV": 0.27}}, "host_static_permittivity_in_r²SCAN_principal_values": [32.1, 232.4, 232.4], "r²SCAN+rVV10": {"moments_and_shares": "within VASP's atomic spheres", "nearest_atoms_of_the_replaced_atom_Å": {"Sb": [2.98, 3.01, 3.02]}, "by_charge": {"+1": {"no_atom_moved_in_this_functional": true, "nearest_atoms_Å": {"Sb": [3.2, 3.21, 3.24], "Te": [3.85, 3.89, 3.9]}, "guest_off_its_site_Å": 0.01, "largest_move_of_a_host_atom_Å": 0.22, "the_cell's_moment_μB": 0, "highest_filled_orbital": {"eV": -0.31, "percent_on_the_guest": 2}, "lowest_empty_orbital": {"eV": 0.37, "percent_on_the_guest": 1}}}}, "HSE06": {"moments_and_shares": "Hirshfeld's and Voronoi's, in our DFT code", "nearest_atoms_of_the_replaced_atom_Å": {"Sb": [2.97, 3.0, 3.0]}, "by_charge": {"+1": {"nearest_atoms_Å": {"Sb": [3.23, 3.23, 3.25], "Te": [3.87, 3.9, 3.91]}, "guest_off_its_site_Å": 0.05, "largest_move_of_a_host_atom_Å": 0.23, "the_cell's_moment_μB": 0, "highest_filled_orbital": {"eV": -0.29, "percent_on_the_guest": 2}, "lowest_empty_orbital": {"eV": 0.65, "percent_on_the_guest": 1}}}}, "DD-RSH-CAM": {"moments_and_shares": "Hirshfeld's and Voronoi's, in our DFT code", "nearest_atoms_of_the_replaced_atom_Å": {"Sb": [2.97, 3.0, 3.01]}, "by_charge": {"+1": {"nearest_atoms_Å": {"Sb": [3.23, 3.23, 3.26], "Te": [3.83, 3.86, 3.87]}, "guest_off_its_site_Å": 0.04, "largest_move_of_a_host_atom_Å": 0.23, "the_cell's_moment_μB": 0, "highest_filled_orbital": {"eV": -0.3, "percent_on_the_guest": 2}, "lowest_empty_orbital": {"eV": 0.47, "percent_on_the_guest": 1}}}}}, "structure": {"host": {"relaxed_in": "r²SCAN+rVV10", "relaxed_by": "our DFT code", "cell": {"a": 4.286, "c": 30.922}, "sites": [["Sb", "6c", 0, 0, 0.3973], ["Te", "3a", 0, 0, 0], ["Te", "6c", 0, 0, 0.2145]], "starting_structure": "a measured one from the Crystallography Open Database"}, "defect_in_r²SCAN+rVV10": {"supercell_vectors_Å": [[10.716, -3.712, 0.0], [-4.286, 2.475, -10.307], [0.0, 14.849, 0.0]], "the_16_nearest_atoms_from_the_guest_by_charge_Å": {"+1": [["Sb", 2.27, -1.31, 1.84], ["Sb", -2.29, -1.3, 1.83], ["Sb", -0.03, 2.66, 1.84], ["Te", 2.12, 1.28, -2.95], ["Te", -0.04, -2.49, -2.99], ["Te", -2.19, 1.26, -2.97], ["Te", 2.14, -3.71, 0.02], ["Te", -4.29, -0.02, 0.02], ["Te", 2.13, 3.73, 0.03], ["Te", -2.17, -3.71, 0.03], ["Te", -2.12, 3.74, 0.03], ["Te", 4.31, -0.02, 0.03], ["Te", -0.03, -2.47, 3.69], ["Te", 2.13, 1.25, 3.71], ["Te", -2.17, 1.25, 3.7], ["Sb", 2.19, -1.25, -4.57]]}}}, "notes": {"on all the methods": ["Charges from +1 to −1 were calculated, in a supercell of 50 atoms whose images lie 11.3 Å apart. There, at one mean-value k-point, away from Γ, VASP relaxed 26 defect structures with PBEsol, and then, with r²SCAN+rVV10, the best at each charge that the defect held. A relaxation stops, often at its first step in the second functional, once it is predicted to gain under 4 meV more in the first or 8 meV in the second (16 after its first step), and that gain is counted. One that runs out of steps may have up to 50 meV left. The size correction (after Kumagai and Oba) uses a static permittivity of 32 to over 200 by axis. Across a direct gap of only 0.29 eV that permittivity may be too large, and so the correction too small. It may also be unconverged. Of the structures in PBEsol, 4 began from random distortions on the reported site, at a charge of +1. Where PBEsol left other forms near the best there, the lowest few were relaxed in r²SCAN+rVV10 too. That stage found no clearly lower state that is counted. Each of two sites of Te had its own search through the charges. The numbers here are for the site Te2, on which the defect costs least in r²SCAN+rVV10, to within 0.05 eV, at a charge of +1.", "At a charge of −1 the extra electrons spread widely from each of the search's usual starting structures that settled in PBEsol, whose conduction band lies too low. So four distorted starting structures were relaxed again at a k-point where that band lies 0.31 eV higher. None gave a settled structure with those electrons localised in the gap. A DX centre isn't ruled out.", "The levels on the other site are only for information, and are from r²SCAN+rVV10's energies in the first supercell, counted from HSE06's valence-band top. On Te1 it costs 0.05 eV more in mid-gap, and has (+1/0) shallow, under 0.01 eV from the conduction-band bottom by a hydrogen-like model.", "Only the nearest neighbours are listed, so longer bonds may be left out.", "An element's sites are numbered in the order in which the structure lists them.", "Every value leaves out spin–orbit coupling, which in r²SCAN+rVV10 narrows the host's gap by 0.16 eV (59%).", "The host was relaxed with its symmetry kept. On a coarser k-mesh that both codes took, VASP's gap with the supercell's PAW files differs from our DFT code's in HSE06 by −0.080 eV (−18.4%), and in DD-RSH-CAM by −0.078 eV (−27.9%). The conduction-band bottom is set by our DFT code's gap, so depths below it from VASP's cells would change by as much against VASP's own.", "DD-RSH-CAM's share of exact exchange comes from the electronic permittivity in r²SCAN, and wasn't made self-consistent. Fitted to the screening in the random-phase approximation on r²SCAN's bands, its inverse range is 1.18 Å⁻¹.", "Spin–orbit coupling closes the host's gap in r²SCAN, or nearly does, and may invert its bands, so that gap's change may understate how far the edges move.", "The search can still miss a lower structure. In 91 settled defects of a random sample, twelve further random starting structures at each charge that they held lowered the least energy at some Fermi level by over 0.1 eV in 11, in r²SCAN's first supercell. The median of those falls was 0.4 eV (17% of the gap), and the largest 1.9 eV. Counting unstable charges too, 27 of 424 states fell by over 0.1 eV. This record's values include no such further random structures.", "To scale any error here, 0.1 eV is 23% of this crystal's gap in HSE06. The tests and other runs of ours that the methods' notes cite mostly used earlier builds of the programs."], "on r²SCAN+rVV10": ["Aligned by the mean electrostatic potential, HSE06's valence-band top lies 0.16 eV below r²SCAN+rVV10's, and its conduction-band bottom 0.02 eV above r²SCAN+rVV10's, whose gap is 0.26 eV with the supercell's settings. Unless it is said below, a deep level stays put while those edges move, so its depth changes by that edge's shift.", "With r²SCAN+rVV10, VASP also relaxed the states that are stable or nearly so in a larger supercell, of 95 atoms whose images lie 14.9 Å apart, and corrected them likewise. That changed their energies by +0.01 eV at +1. In that cell they and the perfect crystal were last relaxed with four k-points in place of one, which by itself changed their energies by up to 0.04 eV. The results include those changes, while the structures are the first cell's. Any other charge takes the change of the nearest one that was repeated. Counting from the valence-band top, the first cell alone gave (+1/0) shallow, under 0.01 eV from the conduction-band bottom by a hydrogen-like model.", "The level (+1/0) is shallow: no deeper state of its electron was found by a search that began in PBEsol, and a hydrogen-like model with a calculated band mass of 0.28 free-electron masses binds it by under 0.01 eV.", "At a charge of +1, it has 3 Sb at 3.20 to 3.24 Å and 3 Te at 3.85 to 3.90 Å, where Te had 3 Sb at 3.00 Å and 3 Te at 3.86 Å.", "I₂ is taken as no richer than at 1000 K and 1 bar, and all else is at 0 K.", "The chemical potentials rest on energies at 0 K in r²SCAN+rVV10, by our DFT code, of the elements, the host and any competing phases, each relaxed within its symmetry and searched for lower magnetic states in small cells. Those phases were picked from lists of known and predicted crystals by earlier calculations and learned potentials' estimates, so one may have been missed. Unmeasured cells that seem to be only the host with a little of the guest weren't counted."], "on HSE06": ["Our DFT code then relaxed the perfect cell and two of the defect's structures in HSE06, on the same lattice but without dispersion forces. The perfect cell's atoms moved by up to 0.03 Å, which gained 0.04 eV, and the defect's structures were given the same moves beforehand. The valence-band top and the gap of 0.47 eV are HSE06's by our DFT code for the crystal's own cell, whose atoms were relaxed likewise, but on a k-mesh and with its symmetry kept. That widened the gap by 0.04 eV.", "At each structure's end our DFT code searched for a lower electronic state, with the net spin free. The atoms were held in that search, so it can miss a state that is lower only once they have moved. For the states that count it found none more than 0.03 eV lower.", "With r²SCAN+rVV10, VASP also relaxed the states that are stable or nearly so in a larger supercell, of 95 atoms whose images lie 14.9 Å apart, and corrected them likewise. That changed their energies by +0.01 eV at +1. In that cell they and the perfect crystal were last relaxed with four k-points in place of one, which by itself changed their energies by up to 0.04 eV. HSE06 wasn't run in that cell, and its energies at those charges are given the same changes. Any other charge takes the change of the nearest one that was repeated.", "As the Fermi level rises through the gap, the defect's charge goes from +1 to 0. (+1/0) is shallow: no deeper state of its electron was found, and a hydrogen-like model with a calculated band mass of 0.28 free-electron masses binds it by under 0.01 eV. No negative state was found to be stable in the gap.", "Counting from the valence-band top, the study from r²SCAN+rVV10's energies, in HSE06's gap of 0.43 eV on r²SCAN's structure, has (+1/0) shallow, under 0.01 eV from the conduction-band bottom by a hydrogen-like model.", "At a charge of +1, it has 3 Sb at 3.23 to 3.25 Å and 3 Te at 3.87 to 3.91 Å, where Te had 3 Sb at 2.99 Å and 3 Te at 3.91 Å.", "In HSE06 some of the charge is in a band at a charge of 0, so that state is left out.", "The defect's own relaxation in HSE06 gained 0.02 eV at +1.", "These further numbers aren't settled. A state at a charge of 0 isn't counted, since some of the charge is in a band. If it is counted, then by HSE06's own states, at +1 and 0, (+1/0) lies 0.07 eV inside the conduction band. The energy of so spread an electron depends on the cell. At its one k-point, the perfect crystal's lowest empty level lies 0.14 eV above the conduction-band bottom, and the electron gains up to 0.08 eV by exchange with itself.", "A shallow level's depth isn't the hybrid's own, since the model takes the mass and permittivity that the study in r²SCAN used."], "on DD-RSH-CAM": ["Our DFT code then relaxed the perfect cell and two of the defect's structures in DD-RSH-CAM, on the same lattice but without dispersion forces. The perfect cell's atoms moved by up to 0.01 Å, which gained 0.00 eV, and the defect's structures were given the same moves beforehand. The valence-band top and the gap of 0.28 eV are DD-RSH-CAM's by our DFT code for the crystal's own cell, whose atoms were relaxed likewise, but on a k-mesh and with its symmetry kept. That hardly changed the gap. DD-RSH-CAM's share of exact exchange falls from 100% at short range to 3% at long range, which is the inverse of the crystal's electronic permittivity, and is half way between at 0.4 Å.", "At each structure's end our DFT code searched for a lower electronic state, with the net spin free. The atoms were held in that search, so it can miss a state that is lower only once they have moved. For the states that count it found none more than 0.03 eV lower.", "With r²SCAN+rVV10, VASP also relaxed the states that are stable or nearly so in a larger supercell, of 95 atoms whose images lie 14.9 Å apart, and corrected them likewise. That changed their energies by +0.01 eV at +1. In that cell they and the perfect crystal were last relaxed with four k-points in place of one, which by itself changed their energies by up to 0.04 eV. DD-RSH-CAM wasn't run in that cell, and its energies at those charges are given the same changes. Any other charge takes the change of the nearest one that was repeated.", "As the Fermi level rises through the gap, the defect's charge goes from +1 to 0. (+1/0) is shallow: no deeper state of its electron was found, and a hydrogen-like model with a calculated band mass of 0.28 free-electron masses binds it by under 0.01 eV. No negative state was found to be stable in the gap.", "Counting from the valence-band top, the study from r²SCAN+rVV10's energies, in HSE06's gap of 0.4 eV, has (+1/0) shallow, under 0.01 eV from the conduction-band bottom by a hydrogen-like model.", "At a charge of +1, it has 3 Sb at 3.23 to 3.26 Å and 3 Te at 3.83 to 3.87 Å, where Te had 3 Sb at 2.99 Å and 3 Te at 3.87 Å.", "In DD-RSH-CAM some of the charge is in a band at a charge of 0, so that state is left out.", "The defect's own relaxation in DD-RSH-CAM gained 0.01 eV at +1.", "These further numbers aren't settled. A state at a charge of 0 isn't counted, since some of the charge is in a band. If it is counted, then by DD-RSH-CAM's own states, at +1 and 0, (+1/0) lies 0.12 eV inside the conduction band. The energy of so spread an electron depends on the cell. At its one k-point, the perfect crystal's lowest empty level lies 0.15 eV above the conduction-band bottom, and the electron gains up to 0.05 eV by exchange with itself.", "A shallow level's depth isn't the hybrid's own, since the model takes the mass and permittivity that the study in r²SCAN used."]}, "run_times": ["HSE06 single point, with a search for lower states, in our DFT code (50 atoms): 193 s on 8 vCPUs (AMD EPYC).", "HSE06 relaxation, with a search for lower states, in our DFT code, 3 runs (50 atoms): 161 to 1,101 s each on 8 vCPUs (AMD EPYC, Intel Xeon).", "HSE06 band edges of the host in our DFT code (5 atoms): 8 s on 16 vCPUs (AMD EPYC).", "HSE06 relaxation of the host's own cell in our DFT code (5 atoms): 22 s on 8 vCPUs (Intel Xeon).", "HSE06 band edges of the host in our DFT code (5 atoms): 18 s on 8 vCPUs (Intel Xeon).", "DD-RSH-CAM single point, with a search for lower states, in our DFT code (50 atoms): 222 s on 8 vCPUs (AMD EPYC).", "DD-RSH-CAM relaxation, with a search for lower states, in our DFT code, 3 runs (50 atoms): 157 to 1,282 s each on 8 vCPUs (AMD EPYC, Intel Xeon).", "DD-RSH-CAM band edges of the host in our DFT code (5 atoms): 7 s on 16 vCPUs (AMD EPYC).", "DD-RSH-CAM relaxation of the host's own cell in our DFT code (5 atoms): 43 s on 8 vCPUs (Intel Xeon).", "DD-RSH-CAM band edges of the host in our DFT code (5 atoms): 16 s on 8 vCPUs (AMD EPYC).", "HSE06 single point of a reference in our DFT code, 2 runs (3 to 4 atoms): 17 to 22 s each on 8 vCPUs (AMD EPYC).", "r²SCAN+rVV10 single point, with a search for lower states, in our DFT code, 2 runs (50 atoms): 107 to 142 s each on 8 vCPUs (Intel Xeon).", "r²SCAN+rVV10 single point of a reference in our DFT code, 2 runs (3 to 4 atoms): 7 to 12 s each on 8 vCPUs (AMD EPYC, Intel Xeon)."]}